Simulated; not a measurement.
{"formula": "CaZnOS", "space_group": "P6_3mc", "property": "relaxed structure and ground state", "method": {"name": "r²SCAN+D3", "program": "dft", "in_general": "The crystal is relaxed with density functional theory in a plane-wave PAW code, using r²SCAN+D3, with spin. That is r²SCAN, a meta-GGA functional, with the D3(BJ) correction for dispersion forces. DFT starts from a learned potential's guess (PET-MAD or PET-OMat) where that lies near the starting structure, and from the starting structure too where the guess goes far. A few collinear magnetic orders are tried wherever a moment survives, and the relaxation keeps the starting symmetry unless such an order lowers it. All this is at 0 K, for perfectly ordered crystals, without zero-point energy, spin–orbit coupling or a Hubbard U. D3 adds an attraction between pairs of atoms, whose strength goes by their elements and their numbers of neighbours. It is used with Becke–Johnson damping and without its three-body term. D4 has one, but its pair terms differ too, since they depend on charges and have other fitted numbers. In the binding between layers, chains or molecules, that difference outweighed the triples in about half of 38 crystals that we compared. For some elements the pairs' strength can change abruptly with the number of neighbours, which put steps of up to 75 meV per atom in the energies of their measured crystals as we scaled the cells. Such steps turned up with Cr, Mn, Fe, Co, Ni, Ge, Mo, Tc, Ru, Pd, In, Sn, W, Re, Tl and Pb, though seldom with some of them."}, "structure": {"cell": {"a": 3.733, "c": 11.254}, "sites": [["Ca", "2b", "1/3", "2/3", 0], ["Zn", "2a", 0, 0, 0.2299], ["O", "2a", 0, 0, 0.0618], ["S", "2b", "1/3", "2/3", 0.3119]], "relaxed_in": "r²SCAN+D3", "starting_structure": "a calculated one from the Materials Project", "before_relaxation": {"space_group": "P6_3mc", "cell": {"a": 3.779, "c": 11.515}, "sites": [["Ca", "2b", "1/3", "2/3", 0], ["Zn", "2a", 0, 0, 0.2287], ["O", "2a", 0, 0, 0.0609], ["S", "2b", "1/3", "2/3", 0.3107]]}}, "values": {"volume_Å3_per_atom": 16.98, "density_g_per_cm3": 3.75, "formation_energy_eV_per_atom": -2.124, "band_gap_eV": 3.47, "least_direct_gap_eV": 3.47, "magnetic_order": "none"}, "notes_on_the_results": {"notes": ["Relaxed CaZnOS: space group P6_3mc, 8 atoms in the primitive cell, 16.98 Å³ per atom, 3.75 g/cm³", "Neighbours: Ca has 3 O at 2.26 Å and 3 S at 3.02 Å [CaO₃S₃ octahedron, angles 76 to 111°; 1 more S at 3.51 Å]. Zn has 1 O at 1.89 Å and 3 S at 2.34 Å [ZnOS₃ tetrahedron, angles 106 to 113°]. O has 1 Zn at 1.89 Å and 3 Ca at 2.26 Å. S has 3 Zn at 2.34 Å and 3 Ca at 3.02 Å. The shortest Ca–Zn distance is 3.37 Å, Ca–Ca 3.73 Å and Zn–Zn 3.73 Å.", "Formation energy: −2.124 eV per atom, from fcc Ca (space group Fm-3m), hcp Zn (space group P6_3/mmc), O₂ molecules and orthorhombic S₈ (space group Fddd).", "Magnetism: no moments survive from a start with parallel spins.", "Band gap (r²SCAN+D3): 3.47 eV, direct, at Γ."]}, "run_times": {"this_calculation": ["r²SCAN+D3 single point, 2 runs (8 atoms): 8 s (400 k-points) and 13 s (72 k-points, spin-polarised) on 4 vCPUs.", "r²SCAN+D3 relaxation (8 atoms, 72 k-points, 6 steps): 15 s on 4 vCPUs (Intel Xeon).", "r²SCAN+D3 single point with band energies, 2 runs (8 atoms, 72 k-points): 6 s (bands at 3 k-points) and 9 s (bands at 63 k-points) on 4 vCPUs.", "s-dftd3, D3 dispersion energies at several volumes (8 atoms): 1 s on 4 vCPUs (Intel Xeon).", "Together these used 3.5 vCPU-minutes."]}}